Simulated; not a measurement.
{"material": "amorphous Al₅₉Zr₄₁ oxide", "nominal_atomic_percent": {"Al": 21.81, "O": 63.03, "Zr": 15.16}, "how_its_cells_were_made": "The learned potential PET-MAD-S 1.6 cooled 6 melts of about 100 atoms (starting temperature 3400 to 4000 K) at 74 to 89 K/ps, with its pressure corrected to DFT's, to 45% of their starting temperature, and then to 300 K in a few ps. VASP, in r²SCAN+rVV10 without spin, then relaxed each glass's atoms and volume at 0 K. Springs kept the hot anions from pairing. So fast a quench leaves more disorder than a real glass has, and the composition may really crystallise or unmix.", "cell": "Number 6 of 6. One cell's values scatter about the glass's.", "atoms_in_the_cell": {"Al": 22, "O": 63, "Zr": 15}, "structure": {"method": "A learned potential's quench, last relaxed in r²SCAN+rVV10 by our DFT code.", "cubic_cell_side_angstrom": 10.365, "positions_angstrom": {"Al": [[5.59, 9.38, 9.37], [2.23, 6.44, 5.24], [3.71, 6.64, 9.2], [10.02, 6.07, 7.13], [8.09, 4.19, 9.24], [0.01, 0.25, 3.3], [0.18, 2.99, 7.53], [5.08, 0.79, 1.6], [10.3, 7.35, 4.25], [8.06, 8.46, 3.81], [2.4, 1.04, 10.12], [8.06, 7.12, 9.34], [2.85, 9.48, 2.28], [5.94, 5.9, 7.44], [7.79, 8.12, 6.5], [1.67, 2.99, 2.22], [2.27, 6.39, 1.78], [6.69, 3.37, 1.83], [4.95, 0.73, 6.95], [5.18, 2.32, 9.43], [9.99, 0.04, 6.01], [6.75, 3.13, 6.65]], "O": [[3.0, 2.58, 3.4], [0.61, 6.45, 0.97], [9.98, 9.15, 4.45], [9.35, 1.05, 4.65], [4.33, 8.77, 2.95], [1.64, 6.83, 3.59], [2.71, 5.73, 10.29], [4.23, 5.67, 7.85], [4.08, 10.1, 5.63], [5.67, 3.76, 3.39], [9.79, 1.39, 7.28], [9.86, 3.31, 9.24], [7.93, 2.22, 2.52], [3.87, 2.08, 6.31], [8.63, 7.0, 7.62], [9.97, 0.15, 1.58], [8.43, 7.15, 5.07], [1.4, 2.25, 0.61], [2.56, 7.73, 8.47], [10.2, 4.09, 1.38], [1.82, 10.33, 3.42], [8.5, 0.81, 10.04], [5.33, 3.34, 7.97], [6.94, 9.31, 5.07], [1.13, 2.6, 5.73], [9.8, 4.37, 6.6], [1.39, 10.3, 6.16], [1.67, 10.01, 9.28], [7.24, 8.93, 8.95], [4.89, 7.73, 9.93], [0.62, 6.82, 5.86], [4.15, 6.18, 2.06], [7.81, 9.86, 2.77], [6.46, 4.81, 6.17], [8.75, 9.57, 6.91], [9.5, 8.34, 9.95], [4.43, 9.71, 8.04], [2.89, 4.8, 5.45], [9.29, 7.55, 2.72], [6.51, 1.29, 6.32], [0.61, 6.26, 8.6], [5.4, 2.39, 0.85], [7.45, 7.44, 0.76], [6.1, 7.5, 6.66], [7.71, 3.04, 5.06], [0.31, 2.23, 3.05], [7.12, 5.15, 2.14], [5.98, 0.87, 8.82], [2.31, 8.2, 1.23], [6.89, 5.62, 8.88], [3.49, 1.99, 9.13], [5.44, 0.96, 3.28], [3.25, 7.73, 5.81], [6.59, 7.45, 3.37], [7.78, 2.89, 8.02], [2.25, 4.62, 2.27], [9.0, 5.6, 9.99], [4.96, 6.12, 4.52], [7.71, 3.35, 0.36], [5.94, 9.78, 0.79], [1.68, 3.77, 8.2], [9.21, 5.0, 3.76], [3.41, 0.37, 1.14]], "Zr": [[9.04, 5.82, 1.69], [2.54, 1.33, 4.93], [8.01, 0.73, 8.13], [6.98, 5.43, 4.22], [5.08, 8.22, 4.86], [3.4, 3.81, 7.29], [2.71, 9.17, 7.16], [8.28, 9.47, 0.8], [9.69, 3.25, 4.69], [1.08, 8.05, 9.91], [9.44, 2.22, 0.97], [5.5, 7.57, 1.59], [7.16, 1.02, 4.17], [3.91, 4.59, 3.54], [0.81, 4.79, 9.96]]}}, "density": {"method": "The volume that VASP's r²SCAN+rVV10 gave after the learned potential's quench.", "known_error": "It was 4% from the measured density (root mean square) in 45 oxide glasses and dense films.", "g_per_cm3": 4.43}, "thermal_conductivity": {"method": "Calculated by the harmonic theory of Allen and Feldman, in r²SCAN+rVV10 without spin, by our plane-wave PAW DFT code. That relaxed the cell's atoms again at its volume, to 0.003 eV/Å, and found its force constants by perturbation theory, at 500 eV and Γ. They were interpolated to 4×4×4 wavevectors, with the long-ranged forces of the Born charges. A mode's diffusivity sums its couplings to the others by the heat flux, and we gave that sum's delta function a Gaussian's standard deviation of 1.4 meV, which is four spacings of the lower half of the modes. The modes have Bose–Einstein statistics, and the structure is frozen at every temperature. Anharmonicity, the long free paths of sound waves, any electrons' heat and a film's interfaces are left out.", "known_error": "It usually reads low, and it failed its check on films. For about 55 bulk oxide glasses at room temperature, it gave a median 0.8 of the measured value, and 0.65 to 1.1 for eight in ten. About a quarter of those were measured as diffusivities, which we multiplied by our own heat capacities. For 19 oxide and nitride films the median was 0.8 too, but that range was 0.5 to 1.6, and it predicted the changes between one laboratory's films no better than assuming none. In–Zn and In–Ga–Zn oxides read 0.45 to 0.75, and no oxide of Hf or Zr could be checked. Other temperatures are nearly unchecked, and the cold values can be much lower still, as Si₃N₄'s was at 100 K.", "at_300_k_w_per_m_k": 1.2, "along_x_y_and_z_at_300_k_w_per_m_k": [1.17, 1.23, 1.2], "by_temperature_w_per_m_k": {"100 K": 0.493, "150 K": 0.753, "200 K": 0.951, "250 K": 1.1, "300 K": 1.2, "400 K": 1.33, "500 K": 1.41, "600 K": 1.46}}, "dielectric_response": {"method": "Perturbation theory in r²SCAN+rVV10 by our DFT code, on a shifted 2×2×2 mesh, with the ions' part from the harmonic modes at Γ. One soft mode can dominate that part in a cell.", "known_error": "These weren't themselves checked against measurements. In 356 oxide cells both constants were a median 2% above those of a method in VASP, whose static constant erred by about 25% against measured oxides. That one was 1.6 to 1.8 times too high for five of nine films with much La or Zr, and only 0.4 to 0.6 of the four highest measured constants, those of Nb₂O₅, SrTa₂O₆, LaLuO₃ and a bismuth borate.", "electronic_dielectric_constant": 3.78, "static_dielectric_constant": 16.5, "mean_born_charges_e": {"Al": 2.95, "O": -2.19, "Zr": 4.86}}, "run_times": ["r²SCAN+rVV10 relaxation, perturbation theory with a field and Allen–Feldman sums in our DFT code (100 atoms): 439 s on 16 vCPUs (AMD EPYC)."]}